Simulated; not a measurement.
{"formula": "TaCoSn", "space_group": "F-43m", "property": "effective masses", "method": {"name": "r²SCAN without spin–orbit coupling or phonons, as the bare bands' conductivity masses, averaged over each edge's carriers at 300 K", "program": "The DFT code and BoltzTraP2 26.3.1", "known_error": "We have no test on the edges of a gap that may lie between d levels, whose masses depend strongly on the functional."}, "notes": ["The distance to the next band is the least at one k-point, among the states within 0.1 eV of the edge.", "Spin–orbit coupling on its heavy atoms can change the masses markedly.", "Spin–orbit coupling splits a degenerate valence top, and in our tests on nine cubic crystals made the holes' density-of-states mass 1.8 times lighter.", "The remaining notes are on the crystal's structure and ground state.", "In an intermetallic compound, boride, carbide or silicide of a transition metal, the gap in r²SCAN can be too wide as well as too narrow."], "values": {"electron_mass_mₑ": 1.3, "electron_density_of_states_mass_mₑ": 2.7, "effective_density_of_conduction_states_at_300_K_per_cm3": 1.1e+20, "conduction_bottom_at": "X", "distance_to_the_next_conduction_band_eV": 0.41, "hole_mass_mₑ": 1.3, "hole_density_of_states_mass_mₑ": 5.6, "effective_density_of_valence_states_at_300_K_per_cm3": 3.3e+20, "valence_top_at": "L", "distance_to_the_next_valence_band_eV": 0.0}, "structure": {"cell": {"a": 5.919}, "sites": [["Ta", "4a", 0, 0, 0], ["Co", "4c", 0.25, 0.25, 0.25], ["Sn", "4b", 0.5, 0.5, 0.5]], "relaxed_in": "r²SCAN", "starting_structure": "a calculated one from the Materials Cloud three-dimensional crystals database, as copied in the data set Massive Atomic Diversity"}, "ground_state": {"method": "r²SCAN", "program": "dft", "energy_above_hull_meV_per_atom": 0, "magnetic_order": "none"}, "notes_on_the_results": {"notes": ["Two bands meet at the valence top."]}, "run_times": {"this_property": ["r²SCAN single point with band energies, 6 runs (3 atoms, 6×6×6 k-mesh): from 2 s (bands at 11 k-points) to 10 s (bands at 320 k-points) on 4 vCPUs, summing to 40 s.", "BoltzTraP2, band interpolation and Boltzmann transport (3 atoms, 5 bands, 490 irreducible k-points): 37 s on 4 vCPUs (Intel Xeon).", "Together these used 5.1 vCPU-minutes."]}}